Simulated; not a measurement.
{"material": "amorphous SiO₂/largely crystalline HfO₂ with an oxide layer of 50% Dy and 50% Ra, at 3.6×10¹⁴ cations/cm²", "family": "thinner and thicker dipole layers between amorphous silica and largely crystalline hafnia", "design": {"dopant": "Ra", "codopant": "Dy", "share": 50, "cations": 4}, "added_cations_1e14_per_cm2": {"Dy": 1.81, "Ra": 1.81}, "method": "Learned potentials made this structure. NEP89 quenched the two films, and PET-MAD relaxed them, and then, with every mass set to 25 u, melted the middle of the stack at 5000 K, held it at 3200 K for 4.5 ps, cooled it to 1400 K in 9 ps and then to 100 K, and relaxed it. r²SCAN in our DFT code at 500 eV (PAW, Γ point, dipole correction) then relaxed it for up to 12 steps, towards 0.12 eV/Å. Atoms tagged 0 stayed where the potentials put them, and those tagged 2 moved as one body. The undoped stacks' and crystalline oxides' values were calculated beforehand in our DFT code, with the same PAW files. A threshold shift is the vacuum step of a blank, which is the same stack with a layer of HfO₂, less this stack's. The learned potential is poor for open 4f shells, so it melted Y in place of Dy, and only the DFT relaxation tells the two apart. There Dy is trivalent, with its 4f electrons held in the core, so their levels are left out of the gap. The blank's layer has as many cations as this one. What HSE06 adds to the blank is taken from a blank with eight. No cell was tested for whether bonds still join the silica to the hafnia.", "check_against_measurements": "At this dose the method failed its check. With La, Al and Y, mean shifts from the blank were 0.165 V off, where predicting no shift gives 0.166, though the three came out in the measured order. From the stack with no layer, which wasn't the check's zero, they were 0.05 V off. The measured values were interpolated or scaled from other doses, and the other elements and quantities are unchecked at this one. Measured with Dy alone, in other stacks: about −0.25 V from a 1 nm cap, of which an unknown share reached the interface (Van Elshocht et al., Journal of Vacuum Science and Technology B 27, 209, 2009). No measured shift was compared for Ra.", "limits": "There is no silicon channel, gate metal or fixed charge, and the layer was put at the interface by hand. The potentials have no explicit long-range electrostatics. PET-MAD's energies favour large dipoles more than r²SCAN's do, so it probably exaggerates differences between layers. The slab's free faces can set its gap. The melt's height is fixed by an assumed volume for each oxide, which the added thickness mostly repeats.", "note": "This is one small glass. Its step scatters from glass to glass by 0.6 to 1.2 V, depending on the layer, so only the mean of many is a prediction. A state's shares are as our DFT code divides it among the atoms, and another division would give other shares.", "caution": "Some of these results are doubtful; see the notes after them.", "zero_of_the_shifts": "The blank only adds HfO₂ to HfO₂, which should shift nothing, yet its vacuum step lies 0.21 ± 0.05 V from that of the stack with no layer, for an unknown cause. So the zero of these shifts is unsure by about that much, and those from the blank were mostly more negative than the measured ones.", "threshold_shift_of_all_cells_V": {"mean": -0.518, "standard_error": 0.079, "cells": 128, "mean_from_the_stack_with_no_layer": -0.305}, "r2SCAN": {"vacuum_step_hafnia_less_silica_eV": -1.615, "slab_gap_eV": 3.916, "highest_filled_state_shares": {"O": 0.94, "Si": 0.05, "Hf": 0.0, "Ra": 0.01, "Dy": 0.0}, "lowest_empty_state_shares": {"O": 0.39, "Si": 0.0, "Hf": 0.61, "Ra": 0.0, "Dy": 0.0}, "threshold_shift_V": 0.854, "largest_force_left_eV_per_angstrom": 0.102, "dopants": {"Dy": {"effective_coordination_number": 6.05, "oxygen_bond_angstrom": 2.312, "share_of_its_oxygens_on_Si": 0.25, "share_of_its_oxygens_on_Hf": 0.83}, "Ra": {"effective_coordination_number": 4.51, "oxygen_bond_angstrom": 2.681, "share_of_its_oxygens_on_Si": 0.6, "share_of_its_oxygens_on_Hf": 0.5}}, "Si_O_Si_bridges": 45, "oxygens_on_one_Si": 6, "O_O_bonds": 0}, "structure_from_the_learned_potentials": {"cell_angstrom": [10.5, 10.5, 28.0], "elements": "O Si O O O Si Si Si Si O O Si O O Si O O Si O O O Si O O O O O Si Si Si O O O O O Si O Si O Si O O O Si Si O O O Si Si O O Si O Si O O O O O O Si O O Si O O O O O O Si Hf O O Hf O Hf O Hf O O Hf O Hf O O O O O Hf Hf Hf O O Hf O O O Hf O Hf O Hf O O O O Hf Hf Hf Hf O Hf O O O Hf O O O O O Hf O Hf O O O O Hf O O O O Hf O O O O O Hf O O O O Ra Ra Dy O O O Dy", "tags": "000101101000011110101101111000110100010111000001100111101000011001010111222211211122221111112221221122221111221112222112212122111112211121222211111111111", "positions_angstrom": [[9.705, 2.914, 5.263], [5.353, 4.503, 6.674], [2.316, 9.972, 5.788], [6.208, 3.562, 10.521], [0.91, 6.389, 7.604], [9.201, 6.08, 11.942], [6.695, 9.827, 11.054], [0.956, 6.766, 6.005], [1.665, 7.084, 11.575], [6.154, 0.969, 7.87], [7.594, 1.298, 5.702], [10.492, 2.656, 8.414], [0.578, 3.699, 7.318], [7.414, 8.607, 10.25], [4.97, 2.576, 10.959], [1.489, 7.27, 9.997], [1.869, 10.19, 10.459], [9.18, 1.547, 6.04], [5.476, 10.14, 10.046], [6.654, 5.392, 6.295], [1.209, 3.763, 11.718], [1.597, 9.981, 12.086], [1.204, 1.643, 8.792], [10.447, 9.937, 12.249], [8.52, 6.617, 13.256], [5.321, 1.711, 12.208], [9.209, 4.464, 11.975], [7.882, 5.614, 7.3], [3.874, 9.891, 6.325], [2.011, 6.292, 8.79], [0.307, 6.524, 12.339], [6.37, 6.201, 9.961], [5.508, 2.968, 6.157], [2.745, 5.911, 11.881], [10.183, 0.298, 5.69], [0.75, 9.684, 6.254], [4.953, 0.424, 5.622], [7.644, 7.174, 9.608], [9.308, 1.839, 7.639], [2.509, 4.479, 11.083], [9.891, 0.145, 9.837], [3.777, 3.613, 11.426], [0.666, 5.363, 5.182], [6.073, 1.426, 6.304], [3.725, 6.947, 6.487], [9.153, 5.271, 6.456], [5.13, 4.514, 8.295], [2.248, 4.858, 9.522], [10.178, 3.361, 11.32], [10.303, 4.247, 5.997], [4.221, 5.457, 6.03], [9.979, 3.413, 9.726], [0.887, 0.106, 9.221], [8.279, 9.849, 14.475], [6.316, 4.67, 9.387], [3.804, 10.355, 7.889], [9.888, 1.91, 11.902], [2.442, 7.147, 5.551], [4.506, 8.368, 6.25], [0.769, 9.697, 7.887], [0.193, 8.203, 5.788], [6.727, 9.66, 14.109], [7.886, 0.385, 11.345], [7.91, 7.113, 7.951], [4.909, 0.551, 8.839], [2.1, 8.397, 12.374], [7.689, 4.542, 8.522], [4.368, 1.874, 9.603], [3.37, 6.848, 8.083], [2.371, 0.331, 13.145], [8.933, 6.596, 10.446], [9.482, 0.43, 11.375], [0.815, 6.517, 22.38], [0.807, 2.514, 20.812], [0.815, 5.04, 20.996], [4.313, 1.263, 22.392], [9.568, 1.034, 18.978], [2.553, 10.291, 17.529], [2.565, 5.366, 22.812], [2.285, 4.792, 17.329], [5.885, 5.688, 15.694], [5.955, 1.147, 18.725], [6.062, 3.926, 21.286], [6.065, 0.114, 22.818], [0.811, 1.26, 22.392], [7.811, 10.293, 20.998], [2.546, 1.148, 19.021], [4.21, 3.912, 17.145], [4.128, 1.043, 16.986], [0.905, 0.78, 16.996], [6.158, 4.811, 17.42], [4.261, 2.389, 18.66], [7.814, 6.516, 22.383], [4.31, 7.763, 20.804], [0.813, 10.295, 20.99], [9.504, 4.535, 17.298], [2.562, 2.556, 22.766], [7.808, 2.516, 20.806], [0.765, 3.431, 17.072], [0.707, 2.088, 18.682], [6.066, 7.806, 22.76], [7.812, 1.264, 22.39], [4.314, 10.291, 21.003], [2.563, 3.924, 21.29], [9.542, 3.598, 19.128], [6.2, 8.18, 14.556], [1.25, 8.752, 17.003], [0.437, 5.872, 17.91], [6.063, 9.178, 21.288], [9.562, 9.18, 21.276], [6.02, 10.333, 17.124], [0.179, 6.269, 14.572], [4.276, 8.929, 17.074], [4.314, 6.51, 22.387], [2.557, 7.809, 22.757], [9.556, 2.56, 22.768], [7.809, 7.766, 20.797], [0.943, 7.663, 18.593], [2.512, 3.716, 19.112], [9.564, 5.371, 22.81], [4.312, 5.04, 20.997], [7.72, 3.456, 17.181], [9.564, 7.811, 22.747], [4.362, 7.763, 18.73], [4.31, 2.512, 20.807], [2.562, 9.177, 21.282], [6.176, 9.538, 12.547], [9.458, 5.001, 15.313], [9.908, 7.742, 15.461], [6.078, 8.988, 19.12], [7.667, 7.67, 18.663], [9.564, 0.116, 22.808], [6.063, 5.364, 22.811], [9.566, 8.455, 18.925], [2.596, 8.942, 19.188], [7.848, 2.026, 18.683], [2.558, 0.114, 22.811], [5.856, 6.435, 18.616], [7.813, 5.043, 20.995], [0.815, 7.765, 20.794], [6.06, 2.557, 22.761], [9.561, 3.928, 21.291], [5.959, 3.645, 19.166], [7.83, 0.708, 17.079], [5.795, 0.147, 15.055], [7.483, 8.649, 16.947], [3.876, 7.49, 14.699], [3.924, 1.956, 14.249], [9.495, 9.86, 16.361], [2.884, 6.524, 18.182], [8.088, 6.03, 17.535], [1.903, 5.661, 15.416], [7.707, 6.917, 15.29]]}, "structure_after_r2SCAN": {"cell_angstrom": [10.5, 10.5, 28.0], "elements": "O Si O O O Si Si Si Si O O Si O O Si O O Si O O O Si O O O O O Si Si Si O O O O O Si O Si O Si O O O Si Si O O O Si Si O O Si O Si O O O O O O Si O O Si O O O O O O Si Hf O O Hf O Hf O Hf O O Hf O Hf O O O O O Hf Hf Hf O O Hf O O O Hf O Hf O Hf O O O O Hf Hf Hf Hf O Hf O O O Hf O O O O O Hf O Hf O O O O Hf O O O O Hf O O O O O Hf O O O O Ra Ra Dy O O O Dy", "tags": "000101101000011110101101111000110100010111000001100111101000011001010111222211211122221111112221221122221111221112222112212122111112211121222211111111111", "positions_angstrom": [[9.705, 2.914, 5.263], [5.353, 4.503, 6.674], [2.316, 9.972, 5.788], [6.257, 3.513, 10.5], [0.91, 6.389, 7.604], [9.124, 5.961, 11.9], [6.591, 9.718, 11.062], [0.956, 6.766, 6.005], [1.489, 7.03, 11.598], [6.154, 0.969, 7.87], [7.594, 1.298, 5.702], [10.492, 2.656, 8.414], [0.578, 3.699, 7.318], [7.406, 8.55, 10.259], [4.988, 2.562, 10.95], [1.407, 7.209, 10.007], [1.764, 10.132, 10.447], [9.18, 1.547, 6.04], [5.46, 10.076, 9.978], [6.654, 5.392, 6.295], [1.282, 3.526, 11.602], [1.456, 9.902, 12.064], [1.204, 1.643, 8.792], [10.3, 9.778, 12.172], [8.276, 6.272, 13.209], [5.328, 1.624, 12.14], [9.348, 4.359, 12.042], [7.882, 5.614, 7.3], [3.874, 9.891, 6.325], [2.011, 6.292, 8.79], [0.12, 6.545, 12.38], [6.324, 6.174, 9.948], [5.508, 2.968, 6.157], [2.539, 5.82, 11.917], [10.183, 0.298, 5.69], [0.75, 9.684, 6.254], [4.953, 0.424, 5.622], [7.602, 7.133, 9.594], [9.308, 1.839, 7.639], [2.508, 4.412, 11.045], [9.799, 0.164, 9.794], [3.862, 3.684, 11.402], [0.666, 5.363, 5.182], [6.073, 1.426, 6.304], [3.725, 6.947, 6.487], [9.153, 5.271, 6.456], [5.13, 4.514, 8.295], [2.27, 4.845, 9.495], [10.219, 3.222, 11.304], [10.303, 4.247, 5.997], [4.221, 5.457, 6.03], [9.943, 3.383, 9.728], [0.821, 0.108, 9.218], [7.579, 9.009, 14.535], [6.314, 4.641, 9.385], [3.804, 10.355, 7.889], [9.81, 1.802, 11.884], [2.442, 7.147, 5.551], [4.506, 8.368, 6.25], [0.769, 9.697, 7.887], [0.193, 8.203, 5.788], [6.08, 8.886, 13.976], [7.783, 0.244, 11.448], [7.91, 7.113, 7.951], [4.909, 0.551, 8.839], [1.988, 8.339, 12.369], [7.689, 4.542, 8.522], [4.364, 1.871, 9.596], [3.37, 6.848, 8.083], [2.108, 0.376, 13.081], [8.863, 6.463, 10.413], [9.371, 0.331, 11.348], [-0.2, 5.678, 22.203], [-0.208, 1.676, 20.634], [-0.2, 4.201, 20.819], [3.298, 0.424, 22.215], [8.587, 0.214, 18.82], [1.611, 9.496, 17.337], [1.55, 4.527, 22.635], [1.3, 3.984, 17.181], [5.054, 4.846, 15.476], [4.961, 0.335, 18.62], [5.048, 3.087, 21.109], [5.05, -0.724, 22.641], [-0.203, 0.421, 22.214], [6.796, 9.454, 20.82], [1.588, 0.328, 18.845], [3.254, 3.121, 16.987], [3.207, 0.236, 16.818], [-0.09, -0.065, 16.894], [5.213, 4.002, 17.241], [3.287, 1.572, 18.481], [6.799, 5.677, 22.205], [3.295, 6.924, 20.627], [-0.202, 9.456, 20.813], [8.526, 3.688, 17.091], [1.547, 1.718, 22.589], [6.794, 1.677, 20.629], [-0.212, 2.604, 16.907], [-0.266, 1.268, 18.516], [5.051, 6.967, 22.582], [6.798, 0.425, 22.213], [3.299, 9.452, 20.826], [1.548, 3.085, 21.113], [8.523, 2.77, 18.945], [5.546, 7.345, 13.975], [0.392, 7.91, 16.807], [-0.55, 5.018, 17.762], [5.048, 8.339, 21.11], [8.547, 8.342, 21.099], [5.026, 9.48, 17.019], [-0.676, 5.643, 14.635], [3.304, 8.102, 16.932], [3.299, 5.672, 22.21], [1.542, 6.97, 22.58], [8.541, 1.721, 22.591], [6.794, 6.927, 20.62], [-0.043, 6.837, 18.379], [1.513, 2.869, 18.952], [8.549, 4.532, 22.633], [3.298, 4.201, 20.82], [6.732, 2.601, 16.957], [8.549, 6.972, 22.57], [3.335, 6.938, 18.572], [3.295, 1.673, 20.63], [1.547, 8.338, 21.105], [5.874, 9.295, 12.42], [8.562, 4.277, 15.142], [8.909, 6.857, 15.765], [5.071, 8.158, 18.968], [6.65, 6.828, 18.47], [8.55, -0.723, 22.631], [5.049, 4.525, 22.633], [8.558, 7.665, 18.684], [1.587, 8.146, 19.016], [6.854, 1.213, 18.524], [1.544, -0.725, 22.634], [4.83, 5.625, 18.397], [6.798, 4.204, 20.818], [-0.199, 6.926, 20.616], [5.045, 1.718, 22.584], [8.546, 3.089, 21.114], [4.997, 2.835, 18.991], [6.837, -0.17, 17.016], [5.019, -0.814, 14.962], [6.349, 7.735, 16.75], [3.182, 6.681, 14.577], [3.925, 1.622, 14.231], [8.588, 9.042, 16.457], [1.858, 5.682, 18.13], [7.109, 5.16, 17.426], [1.068, 4.917, 15.348], [6.854, 6.133, 15.094]]}, "notes_on_the_results": {"known_limit": "Where our DFT code holds a lanthanide's 4f shell in the core, it uses pslibrary's PAW files with an added f projector. That projector was set by agreement with VASP, so a repeat in VASP isn't wholly independent. "}, "run_times": ["melt and quench of 2 cells with the learned potential PET-MAD, 64 runs (153 atoms): 2,595 to 5,361 s each on 4 vCPUs (AMD EPYC, Intel Xeon).", "r²SCAN relaxation in our DFT code, 128 runs (153 atoms): 208 to 2,687 s each on 16 vCPUs (AMD EPYC, Intel Xeon).", "HSE06 single point in our DFT code, 4 runs (153 atoms): 413 to 945 s each on 16 vCPUs (AMD EPYC, Intel Xeon)."]}